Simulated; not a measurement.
{"formula": "Rb2PuSnSe4", "space_group": "P2/m", "property": "Mössbauer parameters", "of": {"nucleus": "119Sn"}, "method": {"name": "r²SCAN+rVV10", "program": "dft", "known_error": "In our tests its isomer shifts missed 27 measured ones by 0.12 mm/s on average, and its splittings were typically a quarter off, and too large for tin(II)."}, "notes": ["The parameters are for atoms at rest. Velocities are for the γ ray of 23.87 keV. The splitting has the sign of eQVzz, for the excited level's tabulated quadrupole moment Q of −132 mb (Stone, IAEA, INDC(NDS)-0833, 2021).", "The hyperfine field rests on the calculated magnetic order, leaves out its orbital and dipolar parts, and isn't given as a value. At Sb in Pd₂MnSb it was 15% too large (Phys. Rev. C 13, OSTI 7362589).", "The isomer shift is against CaSnO₃ or SnO₂, from the density at the nucleus by a straight line that is fitted to the measured shifts of 27 sites. How well it ranks similar crystals hasn't been tested.", "Spin–orbit coupling is left out, which can move the gradients at and beside Pu and Sn. In our tests it moved some heavy elements' by next to nothing, and Bi's in Bi₂Se₃ by over half.", "The gradients are those of the magnetic state, whose order, uneven filling of the orbitals or slight distortion can give a site a gradient or an asymmetry that the structure's symmetry forbids.", "The remaining notes are on the crystal's structure and ground state.", "A partly filled 5f shell has several states in r²SCAN, and a calculation can end in one that is up to 0.1 eV per atom above the lowest, with another gap and another ranking of the magnetic orders.", "r²SCAN puts the filled 5f levels of plutonium too high and the empty ones too low, so the real gap may be much wider than r²SCAN's.", "The ground state's two gaps alone don't show whether spin–orbit coupling has inverted the bands.", "r²SCAN+rVV10 can choose the wrong magnetic order, or give one to a crystal that really has none."], "caution": "The crystal's structure or ground state is in some doubt; see the notes after the results.", "structure": {"cell": {"a": 7.482, "b": 4.283, "c": 8.154, "beta": 107.27}, "sites": [["Rb", "1a", 0, 0, 0], ["Rb", "1e", 0.5, 0.5, 0], ["Pu", "1f", 0, 0.5, 0.5], ["Sn", "1g", 0.5, 0, 0.5], ["Se", "2m", 0.2256, 0, 0.696], ["Se", "2n", 0.2558, 0.5, 0.3039]], "relaxed_in": "r²SCAN+rVV10", "starting_structure": "a calculated one from the Alexandria database"}, "values": {"sites": {"Sn": {"isomer_shift_mm_per_s": 3.46, "quadrupole_splitting_mm_per_s": -0.12, "Vzz_1e21_V_per_m2": 1.46, "asymmetry": 0.05, "Vzz_axis": "along a", "contact_hyperfine_field_T": null}}}, "ground_state": {"method": "r²SCAN+rVV10", "program": "dft", "energy_above_hull_meV_per_atom": 45, "magnetic_order": "antiferromagnetic"}, "notes_on_the_results": {"notes": ["At Sn the calculation gives a contact hyperfine field of zero.", "By Löwdin's projections, Sn's valence shell holds 1.80 s and 1.72 p electrons, of which the p orbital along the axis of Vzz holds 0.55 electrons, and the two across it 0.59 each on average. These counts move charge from anions to cations, so they compare only between sites with like neighbours, and to about 0.03 electron. In our tests an imbalance of under 0.2 electron followed the gradient poorly. In a few test crystals an s electron was worth about +3.6 mm/s of shift, and a p electron −0.4.", "The remaining notes are on the crystal's structure and ground state.", "The ground state's moments on plutonium are the spins alone, without the orbital moments that spin–orbit coupling brings. The real moments on plutonium, and their order, may be quite different, or they may vanish."]}, "run_times": {"this_property": ["r²SCAN+rVV10 single point with electric field gradients (16 atoms, 96 k-points, spin-polarised): 92 s on 16 vCPUs (Intel Xeon).", "r²SCAN+rVV10 single point (16 atoms, 96 k-points, spin-polarised): 2.2 min on 16 vCPUs (Intel Xeon).", "Together these used 60 vCPU-minutes."]}}